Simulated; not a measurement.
{"formula": "Ag2MgP2S6", "space_group": "C2/c", "property": "electric field gradients and quadrupole couplings", "method": {"name": "r²SCAN", "program": "dft", "known_error": "In our tests on 74 crystals, 83 quadrupole couplings of various elements lay typically 10% from the measured ones, and within 25% four times in five, though small ones can be far off."}, "notes": ["The gradients are for atoms at rest. Vzz is the tensor's principal value of largest size. A coupling is the size of eQVzz/h, for the isotope's tabulated quadrupole moment Q (Stone, IAEA, INDC(NDS)-0833, 2021). A site's number counts its element's sites in the structure's order.", "The remaining notes are on the crystal's structure and ground state.", "r²SCAN puts Cu's and Ag's filled d levels too high, so such a compound's gap is typically 0.6 to 1.1 eV too narrow, and can close."], "caution": "The crystal's structure or ground state is in some doubt; see the notes after the results.", "structure": {"cell": {"a": 6.351, "b": 10.988, "c": 13.746, "beta": 98.8}, "sites": [["Ag", "8f", 0.0402, 0.0835, 0.3619], ["Mg", "4e", 0, 0.4183, 0.25], ["P", "8f", 0.0295, 0.2495, 0.8327], ["S", "8f", 0.0663, 0.4149, 0.6234], ["S", "8f", 0.1478, 0.1115, 0.622], ["S", "8f", 0.1526, 0.2775, 0.1253]], "relaxed_in": "r²SCAN", "starting_structure": "a calculated one from the Materials Project"}, "values": {"sites": {"Ag": {"Vzz_1e21_V_per_m2": 14.0, "asymmetry": 0.02}, "Mg": {"Vzz_1e21_V_per_m2": -0.52, "asymmetry": 0.75, "Vzz_axis": "along c", "isotope": "25Mg", "quadrupole_coupling_size_MHz": 2.5, "highest_NQR_line_MHz": 0.689}, "P": {"Vzz_1e21_V_per_m2": -0.57, "asymmetry": 0.4}, "S1": {"Vzz_1e21_V_per_m2": 18.4, "asymmetry": 0.22, "isotope": "33S", "quadrupole_coupling_size_MHz": 30.9, "highest_NQR_line_MHz": 15.6}, "S2": {"Vzz_1e21_V_per_m2": 18.2, "asymmetry": 0.18, "isotope": "33S", "quadrupole_coupling_size_MHz": 30.6, "highest_NQR_line_MHz": 15.4}, "S3": {"Vzz_1e21_V_per_m2": 18.4, "asymmetry": 0.22, "isotope": "33S", "quadrupole_coupling_size_MHz": 30.8, "highest_NQR_line_MHz": 15.5}}}, "ground_state": {"method": "r²SCAN", "program": "dft", "energy_above_hull_meV_per_atom": 0, "magnetic_order": "none"}, "notes_on_the_results": {"notes": ["The remaining notes are on the crystal's structure and ground state.", "The crystal's relaxation moved far from the starting structure."]}, "run_times": {"this_property": ["r²SCAN single point with electric field gradients (22 atoms, 108 k-points): 13 s on 16 vCPUs (AMD EPYC)."]}}